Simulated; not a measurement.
{"material": "amorphous Si₃₆Al₃₅Hf₂₉ oxide", "nominal_atomic_percent": {"Al": 12.39, "Hf": 10.27, "O": 64.6, "Si": 12.74}, "how_its_cells_were_made": "The learned potential PET-MAD-S 1.6 cooled 6 melts of about 98 atoms (starting temperature 4200 to 4500 K) at 92 to 98 K/ps, with its pressure corrected to DFT's, to 45% of their starting temperature, and then to 300 K in a few ps. VASP, in r²SCAN+rVV10 without spin, then relaxed each glass's atoms and volume at 0 K. Springs kept the hot anions from pairing. So fast a quench leaves more disorder than a real glass has, and the composition may really crystallise or unmix.", "cell": "Number 6 of 6. One cell's values scatter about the glass's.", "atoms_in_the_cell": {"Al": 12, "Hf": 10, "O": 64, "Si": 13}, "structure": {"method": "A learned potential's quench, last relaxed in r²SCAN+rVV10 by our DFT code.", "cubic_cell_side_angstrom": 10.764, "positions_angstrom": {"Al": [[5.31, 1.1, 6.98], [3.69, 8.47, 3.41], [9.76, 1.05, 2.23], [2.21, 7.57, 1.11], [7.67, 1.94, 7.43], [6.92, 9.54, 8.48], [4.46, 2.01, 9.83], [5.66, 4.25, 5.88], [1.78, 3.24, 9.41], [9.23, 8.19, 7.04], [0.64, 5.21, 1.12], [1.87, 7.98, 7.73]], "Hf": [[8.22, 7.27, 10.2], [1.51, 0.47, 4.06], [2.1, 2.73, 1.54], [8.27, 3.68, 1.03], [9.03, 8.84, 3.11], [2.35, 0.66, 7.18], [6.68, 9.67, 0.79], [6.04, 10.6, 3.91], [10.24, 3.92, 3.59], [10.36, 2.81, 6.96]], "O": [[5.48, 3.48, 4.34], [3.67, 7.63, 1.94], [7.92, 7.52, 4.1], [8.82, 1.47, 6.07], [6.7, 5.65, 5.71], [0.44, 0.39, 6.0], [2.73, 1.3, 5.29], [5.29, 1.4, 2.79], [6.39, 8.56, 9.97], [4.22, 10.39, 6.66], [9.14, 6.59, 6.18], [0.03, 4.71, 7.22], [2.01, 6.02, 0.23], [9.14, 1.47, 8.52], [8.41, 8.56, 8.51], [0.11, 7.62, 7.34], [2.45, 9.59, 3.83], [2.65, 4.61, 8.84], [6.27, 0.68, 5.51], [5.04, 8.88, 4.61], [7.06, 5.58, 0.2], [1.2, 2.21, 8.09], [8.22, 3.52, 9.83], [9.31, 1.69, 0.56], [2.64, 7.02, 4.34], [0.94, 6.82, 2.23], [2.86, 0.83, 2.08], [0.86, 3.69, 0.08], [2.73, 7.36, 9.06], [5.42, 3.39, 10.12], [8.99, 2.59, 2.76], [7.86, 10.65, 10.3], [4.54, 5.89, 10.18], [4.94, 9.84, 2.16], [10.04, 7.94, 10.69], [6.65, 0.51, 8.06], [6.54, 5.12, 8.52], [0.65, 1.67, 2.57], [0.0, 8.29, 4.05], [10.09, 10.01, 1.64], [8.46, 3.65, 7.34], [8.7, 4.96, 4.17], [7.61, 10.35, 2.76], [10.5, 10.52, 9.93], [2.83, 2.24, 10.43], [6.07, 2.78, 6.92], [8.99, 5.9, 8.97], [3.72, 7.79, 6.53], [7.91, 8.24, 1.38], [8.98, 9.53, 5.95], [4.0, 1.53, 8.19], [9.67, 5.02, 1.5], [9.84, 0.1, 3.91], [0.38, 5.84, 4.78], [1.87, 9.68, 7.76], [3.87, 3.41, 2.14], [6.52, 3.51, 1.89], [6.18, 8.72, 7.1], [1.56, 9.06, 0.52], [0.15, 2.91, 5.11], [1.84, 6.36, 6.69], [4.1, 5.13, 5.94], [1.21, 4.27, 2.55], [5.01, 0.68, 0.21]], "Si": [[3.2, 6.38, 5.82], [5.84, 4.95, 10.01], [8.01, 6.15, 4.99], [4.36, 0.54, 1.69], [0.99, 7.04, 3.83], [0.11, 6.12, 6.47], [3.01, 5.92, 9.67], [5.3, 3.14, 2.83], [9.21, 0.76, 9.97], [4.84, 8.94, 6.29], [8.1, 4.6, 8.63], [0.01, 9.35, 0.27], [9.65, 0.17, 5.55]]}}, "density": {"method": "The volume that VASP's r²SCAN+rVV10 gave after the learned potential's quench.", "known_error": "It was 4% from the measured density (root mean square) in 45 oxide glasses and dense films.", "g_per_cm3": 4.66}, "thermal_conductivity": {"method": "Calculated by the harmonic theory of Allen and Feldman, in r²SCAN+rVV10 without spin, by our plane-wave PAW DFT code. That relaxed the cell's atoms again at its volume, to 0.003 eV/Å, and found its force constants by perturbation theory, at 500 eV and Γ. They were interpolated to 4×4×4 wavevectors, with the long-ranged forces of the Born charges. A mode's diffusivity sums its couplings to the others by the heat flux, and we gave that sum's delta function a Gaussian's standard deviation of 1.4 meV, which is four spacings of the lower half of the modes. The modes have Bose–Einstein statistics, and the structure is frozen at every temperature. Anharmonicity, the long free paths of sound waves, any electrons' heat and a film's interfaces are left out.", "known_error": "It usually reads low, and it failed its check on films. For about 55 bulk oxide glasses at room temperature, it gave a median 0.8 of the measured value, and 0.65 to 1.1 for eight in ten. About a quarter of those were measured as diffusivities, which we multiplied by our own heat capacities. For 19 oxide and nitride films the median was 0.8 too, but that range was 0.5 to 1.6, and it predicted the changes between one laboratory's films no better than assuming none. In–Zn and In–Ga–Zn oxides read 0.45 to 0.75, and no oxide of Hf or Zr could be checked. Other temperatures are nearly unchecked, and the cold values can be much lower still, as Si₃N₄'s was at 100 K.", "at_300_k_w_per_m_k": 0.748, "along_x_y_and_z_at_300_k_w_per_m_k": [0.748, 0.738, 0.759], "by_temperature_w_per_m_k": {"100 K": 0.352, "150 K": 0.497, "200 K": 0.605, "250 K": 0.687, "300 K": 0.748, "400 K": 0.831, "500 K": 0.882, "600 K": 0.914}}, "dielectric_response": {"method": "Perturbation theory in r²SCAN+rVV10 by our DFT code, on a shifted 2×2×2 mesh, with the ions' part from the harmonic modes at Γ. One soft mode can dominate that part in a cell.", "known_error": "These weren't themselves checked against measurements. In 356 oxide cells both constants were a median 2% above those of a method in VASP, whose static constant erred by about 25% against measured oxides. That one was 1.6 to 1.8 times too high for five of nine films with much La or Zr, and only 0.4 to 0.6 of the four highest measured constants, those of Nb₂O₅, SrTa₂O₆, LaLuO₃ and a bismuth borate.", "electronic_dielectric_constant": 2.95, "static_dielectric_constant": 9.45, "mean_born_charges_e": {"Al": 2.9, "Hf": 4.34, "O": -1.9, "Si": 3.31}}, "run_times": ["r²SCAN+rVV10 relaxation, perturbation theory with a field and Allen–Feldman sums in our DFT code (99 atoms): 709 s on 16 vCPUs (AMD EPYC)."]}